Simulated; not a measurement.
{"formula": "Cu3TiO4", "space_group": "P2/m", "property": "band gap and magnetic moments under pressure", "method": {"name": "r²SCAN+U (U = 1.4 eV on Ti), from cells of slightly less and more volume with the shape and atoms relaxed, at 0 K", "program": "dft", "known_error": "In our tests of r²SCAN on nine mostly stiff crystals without moments, the gap's dE/d ln V was on average 1.0 eV from the measured one and its dE/dP 7 meV per GPa, though a soft crystal's error per GPa can be many times that, and those tests say nothing of a magnet's slopes."}, "notes": ["The remaining notes are on the crystal's structure and ground state.", "r²SCAN binds monovalent Cu in oxides too weakly against divalent Cu and the metal, by about 0.1 eV for each Cu atom in our test against measurement. So it makes Cu₂O unstable against CuO and Cu, though the real one is stable.", "r²SCAN+U can choose the wrong magnetic order, or give one to a crystal that really has none."], "caution": "Some of these results are doubtful; see the notes after them.", "structure": {"cell": {"a": 5.469, "b": 2.961, "c": 5.986, "beta": 108.76}, "sites": [["Cu", "1a", 0, 0, 0], ["Cu", "1e", 0.5, 0.5, 0], ["Cu", "1f", 0, 0.5, 0.5], ["Ti", "1g", 0.5, 0, 0.5], ["O", "2m", 0.1144, 0, 0.3295], ["O", "2n", 0.449, 0.5, 0.69]], "relaxed_in": "r²SCAN+U (U = 1.4 eV on Ti)", "starting_structure": "a calculated one from the Alexandria database"}, "values": {"gap_slope_with_pressure_meV_per_GPa": 7.4, "gap_slope_with_log_volume_eV": -0.92, "least_direct_gap_slope_with_log_volume_eV": null, "log_moment_slope_with_log_volume": 0.14, "hydrostatic_bulk_modulus_GPa": 123}, "ground_state": {"method": "r²SCAN+U", "program": "dft", "energy_above_hull_meV_per_atom": 57, "band_gap_eV": 0.68, "magnetic_order": "antiferromagnetic"}, "notes_on_the_results": {"notes": ["With 2% less and more volume (steps of 0.02 in ln V), and the shape and atoms relaxed, in the same magnetic order, the pressure changes by +2.56 and −2.36 GPa, which is a bulk modulus of 123 GPa. Each 1% of volume changes a by 0.72%, b by 0.27% and c by 0.07%, and the angles too.", "The r²SCAN+U gap changes by +16 meV when squeezed and by −21 meV when stretched, so dE/d ln V is −0.92 eV and dE/dP is 7.4 meV per GPa.", "The least direct gap changes by −7 meV when squeezed and by −28 meV when stretched. Those make no single slope. The squeezed side alone gives a dE/d ln V of 0.33 eV and the stretched side −1.42, and neither counts as a result.", "The integral of the spin density's size, which is 0.12 μB per atom, changes by −0.27% when squeezed and by +0.28% when stretched, so d ln m/d ln V is 0.14.", "A slope of under 1 eV in the volume is within the method's error, so even its sign is unsure.", "The remaining notes are on the crystal's structure and ground state.", "Another structure of this formula, one from the Materials Project in space group Pnnm, lies 21 meV per atom below the crystal.", "In its magnetic order, a distortion shifts atoms by up to 0.04 Å, which is averaged out in the structure that is given.", "The crystal has moments on Cu, which has no U, and in our tests on such compounds the gap in r²SCAN+U was typically a third of HSE06's."]}, "run_times": {"this_property": ["r²SCAN+U relaxation in a fixed cell, 9 runs (32 atoms, 120 k-points, spin-polarised): from 2.0 min (2 steps) to 3.8 min (6 steps) on 16 vCPUs (AMD EPYC), summing to 27 min.", "r²SCAN+U single point with band energies, 3 runs (32 atoms, 120 k-points, bands at 78 k-points, spin-polarised): 55 to 77 s each on 16 vCPUs (AMD EPYC), summing to 3.1 min.", "Together these used 8.1 vCPU-hours."]}}